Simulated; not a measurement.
{"formula": "RbCuPdS5", "space_group": "P2_1/m", "property": "relaxed structure and formation energy", "method": {"name": "r²SCAN", "program": "dft", "known_error": "On compounds other than oxides and halides in our tests, it missed measured formation enthalpies by 0.06 eV per atom and volumes by 1.6% on average. Its competing phases and elements may have used any of our builds. Put on one zero, their energies agreed within 0.13 meV per atom in nine of ten, but about one magnetic run in fifty ended in another state."}, "notes": ["A learned potential took the relaxation's first steps, and DFT finished it. No distortion of lower symmetry was looked for, except any that an order of spins or orbitals brings, so the crystal may be unstable against one.", "The hull is built from a list of measured and predicted phases of these elements, in the same method. Most of those were relaxed by a learned potential and then loosely by DFT, which in a few left the potential's cell as it was.", "In our tests the cohesive energies of 22 transition metals missed by 0.4 eV per atom on average, and a compound carries its elements' errors in proportion.", "A label such as S1 counts that element's sites, in the structure's order.", "Our list of phases has no other structure of this formula, so none was compared.", "r²SCAN puts Cu's and Ag's filled d levels too high, so such a compound's gap is typically 0.6 to 1.1 eV too narrow, and can close."], "values": {"formation_energy_eV_per_atom": -0.541, "energy_above_hull_meV_per_atom": 0, "cohesive_energy_eV_per_atom": 3.48, "band_gap_eV": 1.28, "gap_is_direct": false, "least_direct_gap_eV": 1.33, "density_g_per_cm3": 3.88, "volume_Å3_per_atom": 22.25, "magnetic_order": "none", "dimensions_of_bonding": 3, "is_polar": false, "nearest_neighbours_Å": {"S–S": 2.04, "Cu–S": 2.24, "Pd–S": 2.37, "Rb–S": 3.4}, "neighbours": {"Rb": "9 S at 3.40 to 3.61 Å [4 more S at 4.27 to 4.39 Å]", "Cu": "4 S (2 at 2.24, 1 at 2.30 and 1 at 2.32 Å) [CuS₄, with angles of 86, 107, 115 and 116°]", "Pd": "4 S at 2.37 Å [PdS₄ square]", "S1": "2 S at 2.10 Å, 1 Cu at 2.30 Å and 1 Rb at 3.55 Å", "S2": "1 S at 2.04 Å and 4 Rb (1 at 3.40, 1 at 3.41 and 2 at 3.45 Å)", "S3": "1 S at 2.04 Å, 1 Cu at 2.32 Å and 2 Pd at 2.37 Å", "S4": "1 S at 2.10 Å, 1 Cu at 2.24 Å, 1 Pd at 2.37 Å and 2 Rb at 3.48 and 3.61 Å"}, "shortest_distances_of_other_pairs_Å": {"Cu–Pd": 3.36, "Pd–Pd": 3.41, "Rb–Cu": 3.81, "Cu–Cu": 3.95}, "lowest_mixture_of_other_formulas": [{"formula": "PdS2", "space_group": "Pbca", "share_of_atoms": 0.375, "formation_energy_eV_per_atom": -0.344, "structure_is_from": "the Materials Project"}, {"formula": "Rb2S5", "space_group": "P2_12_12_1", "share_of_atoms": 0.219, "formation_energy_eV_per_atom": -0.722, "structure_is_from": "the Materials Project"}, {"formula": "RbCu3S3", "space_group": "Pm-3n", "share_of_atoms": 0.219, "formation_energy_eV_per_atom": -0.599, "structure_is_from": "Alexandria"}, {"formula": "RbCuS4", "space_group": "P2_12_12_1", "share_of_atoms": 0.188, "formation_energy_eV_per_atom": -0.519, "structure_is_by_analogy": true}], "energy_above_that_mixture_meV_per_atom": -25}, "structure": {"cell": {"a": 6.123, "b": 6.813, "c": 8.709, "beta": 101.57}, "sites": [["Rb", "2e", 0.2308, 0.25, 0.4442], ["Cu", "2e", 0.4155, 0.25, 0.8894], ["Pd", "2a", 0, 0, 0], ["S", "2e", 0.5638, 0.25, 0.1535], ["S", "2e", 0.7822, 0.25, 0.6194], ["S", "2e", 0.7815, 0.25, 0.8536], ["S", "4f", 0.2113, 0.5149, 0.8007]], "relaxed_in": "r²SCAN", "before_relaxation": {"source": "a guess, made by putting other elements into another crystal's structure, and relaxing or resizing it with learned potentials", "space_group": "P2_1/m", "cell": {"a": 6.17, "b": 6.851, "c": 8.708, "beta": 101.42}, "sites": [["Rb", "2e", 0.2199, 0.25, 0.4452], ["Cu", "2e", 0.4127, 0.25, 0.8962], ["Pd", "2a", 0, 0, 0], ["S", "2e", 0.5693, 0.25, 0.1571], ["S", "2e", 0.7694, 0.25, 0.6206], ["S", "2e", 0.7776, 0.25, 0.8562], ["S", "4f", 0.2098, 0.5128, 0.8028]]}}, "notes_on_the_results": {"notes": ["Through its 4 S, Cu shares corners with 4 Pd. Through its 4 S, Pd shares corners with 4 Cu and 2 Pd (Pd–S–Pd 92°). That count leaves out Rb.", "The formation energy is relative to bcc Rb, fcc Cu, fcc Pd (ferromagnetic in r²SCAN, unlike the real metal; the moments lower that metal by about 10 meV per Pd atom) and orthorhombic S₈.", "The relaxed crystal is itself among the listed phases, one built by analogy with a form of RbCuPdSe₅.", "No moments survive from a start with parallel spins.", "The band gap is indirect, from a point near k = (0.5, 0.34, 0) to a point near k = (0.5, 0.42, −0.5). The least direct gap lies at a point near k = (0.5, 0.42, 0). Here k is in the reciprocal axes of the conventional cell."]}, "run_times": {"relaxation_and_ground_state": ["The learned potential PET-MAD, first guess at the structure, which DFT may not use (16 atoms): 12 s on 4 vCPUs (Intel Xeon).", "r²SCAN single point (16 atoms, 24 k-points, spin-polarised): 19 s on 4 vCPUs (Intel Xeon).", "r²SCAN single point (16 atoms, 120 k-points): 9 s on 16 vCPUs (AMD EPYC).", "r²SCAN relaxation (16 atoms, 24 k-points, 6 steps): 5 s on 16 vCPUs (AMD EPYC).", "r²SCAN single point with band energies, 3 runs (16 atoms, 24 k-points): from 7 s (bands at 44 k-points) to 31 s (bands at 88 k-points) on 16 vCPUs, summing to 47 s.", "r²SCAN single point with band energies (16 atoms, 24 k-points, bands at 8 k-points): 13 s on 4 vCPUs (Intel Xeon).", "Together these used 19 vCPU-minutes."]}}